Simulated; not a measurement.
{"formula": "Sr3Fe2RuO9", "space_group": "P-3m1", "property": "band gap", "method": {"name": "HSE06, without phonons or spin–orbit coupling", "program": "dft", "known_error": "In our tests HSE06 and r²SCAN disagreed on which magnets are half-metals, as on Co₂MnSi and Co₂FeSi, and we have no test of one spin's gap against measurement."}, "notes": ["HSE06 exaggerates a metal's splitting of the spins, and can make a half-metal of one that really has no such gap, or no moments.", "The calculation keeps the crystal's symmetry, so it could miss a gap that needs orbitals or charges to order, or atoms to pair.", "Spin–orbit coupling, which is left out, can open a gap in a partly filled 4d or 5d shell.", "An atomic sphere holds only a third to three quarters of a 4d or 5d ion's spin.", "The remaining notes are on the crystal's structure and ground state.", "r²SCAN+U can choose the wrong magnetic order, or give one to a crystal that really has none."], "caution": "The crystal's structure or ground state is in some doubt; see the notes after the results.", "structure": {"cell": {"a": 5.513, "c": 6.772}, "sites": [["Sr", "1a", 0, 0, 0], ["Sr", "2d", "1/3", "2/3", 0.3293], ["Fe", "2d", "1/3", "2/3", 0.838], ["Ru", "1b", 0, 0, 0.5], ["O", "3e", 0.5, 0, 0], ["O", "6i", 0.1655, 0.8345, 0.665]], "relaxed_in": "r²SCAN+U (U = 2.5 eV on Fe)", "starting_structure": "a calculated one from the Alexandria database"}, "values": {"band_gap_eV": 0.0, "gap_of_one_spin_eV": 2.8, "sizes_of_the_largest_moments_within_atomic_spheres_μB": {"Fe": 3.78, "Ru": 1.51}}, "ground_state": {"method": "r²SCAN+U", "program": "dft", "energy_above_hull_meV_per_atom": 17, "band_gap_eV": 0.0, "magnetic_order": "ferrimagnetic"}, "notes_on_the_results": {"notes": ["The valence and conduction bands overlap, by at least 0.67 eV.", "It is a half-metal in HSE06: the minority spin has a gap of 2.80 eV, with the Fermi level about 1.0 eV above the gap's lower edge.", "In r²SCAN+U it is a half-metal too.", "The remaining notes are on the crystal's structure and ground state.", "The crystal comes out as a metal with its U, which suits insulators: a U favours moments, and an order of charges or orbitals that would open a gap can be missed.", "The ground state leaves out spin–orbit coupling, which is strong on Ru, and can change or remove the moments, and with them the order and any gap."]}, "run_times": {"this_property": ["HSE06 single point with band energies, 2 runs (15 atoms, 100 k-points, bands at 6 k-points, spin-polarised): 3.8 to 4.2 min each on 16 vCPUs (AMD EPYC).", "PBEsol+U single point, 6 runs (15 atoms, 18 k-points, spin-polarised): 7 to 11 s each on 4 vCPUs (AMD EPYC), summing to 51 s.", "PBEsol+U search for the lowest filling of the orbitals (15 atoms, 18 k-points, spin-polarised, light settings): 6 s on 4 vCPUs (AMD EPYC).", "Together these used 2.2 vCPU-hours."]}}